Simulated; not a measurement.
{"formula": "Au", "space_group": "Fm-3m", "property": "dilute substitutional solute", "of": {"solute": "Ni"}, "method": {"name": "r²SCAN supercell, relaxed in a fixed cell and corrected for its strain", "program": "dft", "known_error": "In pure non-magnetic metals, plain r²SCAN missed 22 measured heats of solution by 0.13 eV on average and up to 0.5, 32 changes of volume by 0.6 Å³ and up to 3.8, with transition metals' the worst, and 18 bindings with a vacancy by 0.07 eV and up to 0.2, and all three heats at saturation were 0.3 to 0.7 eV too high."}, "notes": ["One atom of Ni took the place of one of Au in a supercell of 48 atoms that repeats every 10.1 Å, and the atoms were relaxed in the fixed cell.", "No site between the atoms was calculated. Each relaxation kept its starting symmetry, so a lower form with less would have been missed. Zero-point motion and the entropy of vibrations are left out.", "The values leave out spin–orbit coupling."], "caution": "Some of these results are doubtful; see the notes after them.", "structure": {"cell": {"a": 4.124}, "sites": [["Au", "4a", 0, 0, 0]], "relaxed_in": "r²SCAN", "starting_structure": "a measured one from the Crystallography Open Database"}, "values": {"replaces": "Au", "heat_of_solution_from_its_element_eV": 0.47, "heat_of_solution_at_saturation_eV": 0.47, "change_of_volume_Å3_per_solute_atom": -6.4, "solute_moment_μB": 0.3}, "ground_state": {"method": "r²SCAN", "program": "dft", "energy_above_hull_meV_per_atom": 0, "magnetic_order": "none"}, "notes_on_the_results": {"notes": ["Its heat of solution is 0.47 eV, counted from ferromagnetic fcc Ni (space group Fm-3m). None of the compounds of Ni that were calculated would form first, so the heat at saturation is the same. The higher that is, the less dissolves.", "Relaxing moves the nearest atoms: 12 Au by 0.06 Å inwards on average. By the cell's stress and the host's bulk modulus, each atom of Ni would shrink the crystal by 6.4 Å³, or 36% of a mean atom's volume. For the fixed cell's strain, 0.02 eV has been taken off its energy there. The Ni has a moment of 0.35 μB. A real solute's may fluctuate or be screened, which this calculation can't show, and its size and heat depend on it. The cell has a net moment of 0.30 μB, along the solute's."]}, "run_times": {"this_property": ["Choice of a supercell: 2 s on 16 vCPUs (AMD EPYC).", "r²SCAN single point, 3 runs (1 atom, 8,640 k-points): 40 to 45 s each on 4 vCPUs (AMD EPYC), summing to 2.2 min.", "r²SCAN single point, 3 runs (48 atoms, spin-polarised): from 2.4 min (3×3×3 k-mesh) to 10 min (180 k-points) on 16 vCPUs (AMD EPYC), summing to 22 min.", "r²SCAN relaxation in a fixed cell, 3 runs (48 atoms, 3×3×3 k-mesh): from 33 s (3 steps) to 2.7 min (spin-polarised, 3 steps) on 16 vCPUs (AMD EPYC), summing to 4.3 min.", "Together these used 7.1 vCPU-hours.", "Its runs, timed or not, include those on the perfect crystal, but not any shared ones behind its elements' energies and its competing phases."]}}